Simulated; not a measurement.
{"formula": "MnBr2", "space_group": "R-3m", "property": "infrared spectrum", "method": {"name": "r²SCAN+U+rVV10 (U = 1.7 eV on Mn), from the harmonic vibrations at Γ and the Born charges, with those charges from Berry phases, and with the electronic permittivity in HSE06", "program": "dft", "known_error": "In our tests of r²SCAN on 200 measured infrared and Raman lines of 41 crystals, half of the frequencies were within 1.6% and nine in ten within 7%, soft ones worst, but no intensity was compared with a measurement; none of those tests was on a magnet."}, "notes": ["By symmetry, the optical modes are A1g + Eg, seen in Raman spectra alone; and A2u + Eu, seen in infrared spectra alone.", "Only a few kinds of bond are examined in naming a mode's motion, so it may also stretch others.", "The lines are at their harmonic, transverse frequencies. Stability away from Γ wasn't calculated. Intensities are areas, averaged over directions and for a mole of the formula as it's written. A relative one has the largest as 100, and is null where symmetry forbids the line. Brackets give the direction of the field that is absorbed. Only the main shares of the kinetic energy are given.", "The remaining notes are on the crystal's structure and ground state.", "In our tests on five chlorides and bromides, the gap in r²SCAN with a U was up to 1.5 eV too narrow.", "r²SCAN+U+rVV10 can choose the wrong magnetic order, or give one to a crystal that really has none."], "caution": "Some of these results are doubtful; see the notes after them.", "structure": {"cell": {"a": 3.862, "c": 18.772}, "sites": [["Mn", "3a", 0, 0, 0], ["Br", "6c", 0, 0, 0.2525]], "relaxed_in": "r²SCAN+U+rVV10 (U = 1.7 eV on Mn)", "starting_structure": "a calculated one from the Materials Project"}, "values": {"infrared_active_lines": 2, "strongest_line_cm-1": 143, "its_intensity_km_per_mol": 322, "total_intensity_km_per_mol": 376, "highest_polar_longitudinal_frequency_cm-1": 238, "lines": [{"frequency_cm-1": 90, "symmetry": "Eg", "relative_intensity": null, "raman_active": true, "kinetic_energy": "Br 100%"}, {"frequency_cm-1": 143, "symmetry": "Eu (⊥ c)", "relative_intensity": 100, "raman_active": false, "kinetic_energy": "Mn 74%, Br 26%", "motion": "stretches Mn–Br"}, {"frequency_cm-1": 153, "symmetry": "A1g", "relative_intensity": null, "raman_active": true, "kinetic_energy": "Br 100%"}, {"frequency_cm-1": 215, "symmetry": "A2u (∥ c)", "relative_intensity": 17, "raman_active": false, "kinetic_energy": "Mn 74%, Br 26%", "motion": "stretches Mn–Br"}]}, "ground_state": {"method": "r²SCAN+U+rVV10", "program": "dft", "energy_above_hull_meV_per_atom": 0, "magnetic_order": "antiferromagnetic"}, "notes_on_the_results": {"notes": ["Those differ slightly, which adds to the error of any difference between the runs, and can by itself fail a check.", "The field's k-mesh was a little too coarse. So HSE06's response is corrected by half of the change that PBEsol+U shows from that mesh to a converged one, since HSE06's electronic permittivity changed by about that share in our tests. Uncorrected, the mean electronic permittivity is 3.60. In our tests HSE06's electronic permittivity was 5% below the measured one in MnO, and 7 to 25% below PBEsol+U's in four oxides.", "The Born charges, as means over directions and each element's atoms, are 2.24 for Mn and −1.12 for Br. A line's dipole needn't follow from the mean Born charges, since their principal values run from 1.51 to 2.60 for Mn and from −1.30 to −0.75 for Br."]}, "run_times": {"this_property": ["r²SCAN+U+rVV10 finite-difference Γ-point phonons with their ground state (6 atoms, 100 k-points, spin-polarised): 42 s on 16 vCPUs (Intel Xeon).", "r²SCAN+U+rVV10 single point with Berry-phase polarisation (6 atoms, 6×6×6 k-mesh, spin-polarised): 12 s on 4 vCPUs (Intel Xeon).", "r²SCAN+U+rVV10 single point with Berry-phase polarisation, 3 runs (6 atoms, 6×6×6 k-mesh, spin-polarised): 11 to 25 s each on 16 vCPUs, summing to 55 s.", "HSE06 single point (6 atoms, 16 k-points, spin-polarised): 4 s on 16 vCPUs (AMD EPYC).", "HSE06 DFPT permittivity and Born charges with their ground state (6 atoms, 16 k-points, spin-polarised): 4.1 min on 16 vCPUs (AMD EPYC).", "PBEsol+U single point, 2 runs (6 atoms, spin-polarised): 7 s (100 k-points) and 9 s (256 k-points) on 4 vCPUs (Intel Xeon).", "PBEsol+U single point with band energies, 2 runs (6 atoms, 256 k-points, spin-polarised): 11 s (bands at 18 k-points) and 16 s (bands at 59 k-points) on 4 vCPUs (Intel Xeon).", "PBEsol+U DFPT permittivity and Born charges with their ground state (6 atoms, 16 k-points, spin-polarised): 35 s on 4 vCPUs (Intel Xeon).", "PBEsol+U DFPT permittivity and Born charges with their ground state (6 atoms, 100 k-points, further k-points of its own for the field's response, spin-polarised): 46 s on 4 vCPUs (Intel Xeon).", "Together these used 1.7 vCPU-hours."]}}